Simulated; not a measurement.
{"formula": "NaHg2O2I", "space_group": "P6_222", "property": "electric field gradients and quadrupole couplings", "method": {"name": "r²SCAN", "program": "dft", "known_error": "These runs use's own PAW data, which differ from the ground state's."}, "notes": ["The gradients are for atoms at rest. Vzz is the tensor's principal value of largest size. A coupling is the size of eQVzz/h, for the isotope's tabulated quadrupole moment Q (Stone, IAEA, INDC(NDS)-0833, 2021).", "Spin–orbit coupling is left out, which can move the gradients at and beside Hg and I. In our tests it moved some heavy elements' by next to nothing, and Bi's in Bi₂Se₃ by over half.", "We haven't compared a gradient at Hg with measurement, so the known error doesn't cover it.", "The remaining notes are on the crystal's structure and ground state.", "The gap in r²SCAN is typically 20 to 30% too narrow, by our tests.", "With spin–orbit coupling a gap in r²SCAN is usually too narrow, so it needn't be nearer the real one than the gap without."], "structure": {"cell": {"a": 6.692, "c": 10.117}, "sites": [["Na", "3a", 0, 0, 0], ["Hg", "6f", 0.5, 0, 0.167], ["O", "6j", 0.1497, 0.2994, 0.5], ["I", "3d", 0.5, 0, 0.5]], "relaxed_in": "r²SCAN", "starting_structure": "a measured one from the Crystallography Open Database"}, "values": {"sites": {"Na": {"Vzz_1e21_V_per_m2": 1.33, "asymmetry": 0.21, "isotope": "23Na", "quadrupole_coupling_size_MHz": 3.34, "highest_NQR_line_MHz": 1.68}, "Hg": {"Vzz_1e21_V_per_m2": -60.0, "asymmetry": 0.06, "Vzz_axis": "at right angles to c (towards a neighbouring O)", "isotope": "201Hg", "quadrupole_coupling_size_MHz": 561, "highest_NQR_line_MHz": 281}, "O": {"Vzz_1e21_V_per_m2": -12.9, "asymmetry": 0.64, "isotope": "17O", "quadrupole_coupling_size_MHz": 8.0, "highest_NQR_line_MHz": 2.25}, "I": {"Vzz_1e21_V_per_m2": 7.18, "asymmetry": 0.59, "isotope": "127I", "quadrupole_coupling_size_MHz": 119, "highest_NQR_line_MHz": 33.8}}}, "ground_state": {"method": "r²SCAN", "program": "dft", "energy_above_hull_meV_per_atom": 0, "magnetic_order": "none"}, "notes_on_the_results": {"notes": ["Among the atoms of Hg, Vzz lies along 6 different directions."]}, "run_times": {"this_property": ["r²SCAN single point with electric field gradients (18 atoms, 144 k-points): 39 s on 4 vCPUs (Intel Xeon)."]}}